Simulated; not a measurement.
{"formula": "Ba2FeInO5", "space_group": "Cmc2_1", "property": "Bader charges", "method": {"name": "r²SCAN+U (U = 2.5 eV on Fe), with Bader's analysis of the density", "program": "our DFT code", "known_error": "In our tests on over 100 crystals, our DFT code's and VASP's mean charges of an element differed by 0.01 e in the median, and by about 0.3 e at most, in perchlorates, where our DFT code's match a calculation with all the electrons."}, "notes": ["Sites are numbered by element in the order of the structure's list, and are given only where an element's atoms differ by 0.05 e or more.", "A Bader charge is not an oxidation state: in a salt it's usually smaller, and in an alloy it also counts how the atoms share the space.", "Our own script averages the atoms' charges, and gives any maximum of the density on a bond between two like atoms of a non-metal or metalloid to those atoms.", "The remaining notes are on the crystal's structure and ground state.", "In our tests on oxides, the gap in r²SCAN with a U missed measured ones by 0.5 eV on average, and was about as often too wide as too narrow.", "r²SCAN+U can choose the wrong magnetic order, or give one to a crystal that really has none."], "values": {"mean_charges_e": {"Ba": 1.56, "Fe": 1.74, "In": 1.83, "O": -1.34}, "charges_of_unlike_sites_e": {"O1": -1.32, "O2": -1.35, "O3": -1.32, "O4": -1.39, "O5": -1.32}, "mean_basin_volumes_Å3": {"Ba": 22.8, "Fe": 9.7, "In": 12.6, "O": 15.1}}, "structure": {"cell": {"a": 3.465, "b": 15.149, "c": 10.933}, "sites": [["Ba", "4a", 0, 0.1122, 0], ["Ba", "4a", 0, 0.1321, 0.3658], ["Fe", "4a", 0, 0.4435, 0.2332], ["In", "4a", 0, 0.212, 0.6562], ["O", "4a", 0, 0.0532, 0.6568], ["O", "4a", 0, 0.2914, 0.0313], ["O", "4a", 0, 0.3209, 0.2872], ["O", "4a", 0, 0.349, 0.678], ["O", "4a", 0, 0.4981, 0.3827]], "relaxed_in": "r²SCAN+U (U = 2.5 eV on Fe)", "starting_structure": "a calculated one from the Alexandria database"}, "ground_state": {"method": "r²SCAN+U", "program": "our DFT code", "energy_above_hull_meV_per_atom": 89, "magnetic_order": "antiferromagnetic"}, "notes_on_the_results": {"notes": ["The remaining notes are on the crystal's structure and ground state.", "The crystal lies 89 meV per atom above another structure of this formula, one built by analogy with a form of Ba₂InGaO₅, in space group Ima2."]}, "run_times": {"this_property": ["Our DFT code, r²SCAN+U single point with Bader charges (36 atoms, 72 k-points, spin-polarised): 74 s on 16 vCPUs (AMD EPYC)."]}}